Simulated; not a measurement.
{"formula": "Ni3Pt4Cu", "space_group": "Pmma", "property": "electric field gradients and quadrupole couplings", "method": {"name": "r²SCAN", "program": "our DFT code", "known_error": "These runs use our DFT code's usual PAW data, as the ground state did."}, "notes": ["The gradients are for atoms at rest. Vzz is the tensor's principal value of largest size. A coupling is the size of eQVzz/h, for the isotope's tabulated quadrupole moment Q (Stone, IAEA, INDC(NDS)-0833, 2021). A site's number counts its element's sites in the structure's order.", "Spin–orbit coupling is left out, which can move the gradients at and beside Pt. In our tests it moved some heavy elements' by next to nothing, and Bi's in Bi₂Se₃ by over half.", "The gradients are those of the magnetic state, whose order, uneven filling of the orbitals or slight distortion can give a site a gradient or an asymmetry that the structure's symmetry forbids. Where it makes a site's atoms differ, the largest is given. An NQR line leaves out the hyperfine field of that order, which would split it.", "The remaining notes are on the crystal's structure and ground state.", "r²SCAN can give a metal moments that are too large, or that the real one lacks, and can choose the wrong order."], "caution": "Some of these results are doubtful; see the notes after them.", "values": {"sites": {"Ni1": {"Vzz_1e21_V_per_m2": 3.52, "asymmetry": 0.39, "isotope": "61Ni", "quadrupole_coupling_size_MHz": 13.8, "highest_NQR_line_MHz": 7.06}, "Ni2": {"Vzz_1e21_V_per_m2": 1.66, "asymmetry": 0.81, "isotope": "61Ni", "quadrupole_coupling_size_MHz": 6.48, "highest_NQR_line_MHz": 3.58}, "Ni3": {"Vzz_1e21_V_per_m2": null}, "Pt1": {"Vzz_1e21_V_per_m2": 5.55, "asymmetry": 0.87, "Vzz_axis": "at 52° to its shortest bond (to Ni)"}, "Pt2": {"Vzz_1e21_V_per_m2": -2.71, "asymmetry": 0.93, "Vzz_axis": "towards a neighbouring Pt"}, "Cu": {"Vzz_1e21_V_per_m2": null}}}, "structure": {"cell": {"a": 8.667, "b": 5.454, "c": 4.477}, "sites": [["Ni", "2a", 0, 0, 0], ["Ni", "2e", 0.25, 0, 0.3661], ["Ni", "2f", 0.25, 0.5, 0.3676], ["Pt", "4h", 0, 0.249, 0.5], ["Pt", "4k", 0.25, 0.2487, 0.8747], ["Cu", "2b", 0, 0.5, 0]], "relaxed_in": "r²SCAN", "starting_structure": "a calculated one from the Alexandria database"}, "ground_state": {"method": "r²SCAN", "program": "our DFT code", "energy_above_hull_meV_per_atom": 33, "magnetic_order": "ferromagnetic"}, "notes_on_the_results": {"notes": ["In 10²¹ V/m², Vzz comes out as −0.44 (asymmetry 0.74) at Ni3 and −0.27 (asymmetry 0.53) at Cu. That isn't given as a value, since it changes much with the k-points.", "At Pt2, a coarser mesh of k-points changes the gradient by 17%.", "By Löwdin's projections in our DFT code, Pt1's d orbitals hold 9.06 electrons, and dxy + dx²−y² − (dxz + dyz)/2 − dz² is −0.07, with z along the axis of Vzz; Pt2's d orbitals hold 9.06 electrons, and dxy + dx²−y² − (dxz + dyz)/2 − dz² is +0.05, with z along the axis of Vzz. These counts move charge from anions to cations, so they compare only between sites with like neighbours, and to about 0.03 electron. A positive imbalance makes Vzz more positive, but uneven p orbitals, which aren't counted, often outweigh it.", "The gradient at Pt1 and Pt2 is what is left of large parts that cancel.", "The gradient at Ni1 and Ni2 is less sure than the known error says. In our repeats of gradients over 0.3 × 10²¹ V/m² that passed our other checks, our DFT code's and VASP's sizes differed by over a quarter at 17 of 48 sites of Ni, against 4% of the sites of most other elements.", "At Ni1 and Ni2, a coarser mesh of k-points may change the gradient by up to a quarter, or by 0.04 × 10²¹ V/m² where it is small.", "We haven't compared a gradient at Pt1 and Pt2 with measurement, so the known error doesn't cover it.", "Where the asymmetry is near 1, Vzz's sign and axis say little."]}, "run_times": {"this_property": ["Our DFT code, r²SCAN single point with electric field gradients (16 atoms, 900 k-points, spin-polarised): 2.2 min on 16 vCPUs (Intel Xeon).", "Our DFT code, r²SCAN single point with electric field gradients on a coarser k-mesh as a check (16 atoms, 450 k-points, spin-polarised): 2.5 min on 16 vCPUs (Intel Xeon).", "Our DFT code, r²SCAN single point (16 atoms, 450 k-points, spin-polarised): 3.5 min on 16 vCPUs (Intel Xeon).", "Together these used 2.2 vCPU-hours."]}}